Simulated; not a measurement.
{"formula": "Cu2HgGeS4", "space_group": "Pmn2_1", "property": "point defect", "of": {"defect": "Cu on Hg's site"}, "method": {"name": "HSE06 supercell at one k-point, with the atoms held where r²SCAN left them after a search in PBEsol, and corrected for its size", "program": "VASP 6.6.1, with our DFT code for the band gap and the permittivities, and pydefect 0.10.1 for the correction", "known_error": "This sort of defect wasn't checked systematically, but donors' levels deeper than 0.1 eV were 0.3 eV from measured ones on average, and anion vacancies' 0.5 eV."}, "notes": ["Charges from +1 to −3 were calculated, in a supercell of 64 atoms whose images lie 11.9 Å apart. There, at one mean-value k-point, away from Γ, VASP relaxed 15 defect structures with PBEsol, and then, with r²SCAN, the best at each charge that the defect held. A relaxation stops, often at its first step in the second functional, once it is predicted to gain under 4 meV more in the first or 8 meV in the second, and that gain is counted. One that runs out of steps may have up to 50 meV left. The size correction (after Kumagai and Oba) uses a static permittivity of 11.6 to 15.2 by axis, from our DFT code's perturbation theory with r²SCAN. That functional gives this crystal a direct gap of only 0.36 eV, so the permittivity is a rough one, from a coarse k-mesh that avoids the points of high symmetry.", "Where Cu has a partly filled d or f shell, its levels are less sure, since its structures and spins come from semilocal functionals, and a hybrid too can misplace such a shell.", "Only the nearest neighbours are listed, so longer bonds may be left out.", "The remaining notes are on the crystal's structure and ground state.", "r²SCAN puts Cu's and Ag's filled d levels too high, so such a compound's gap is typically 0.6 to 1.1 eV too narrow, and can close."], "caution": "Some of these results are doubtful; see the notes after them.", "values": {"host_band_gap_eV": 1.19, "stable_charges": [0, -1], "transition_levels": [{"charges": "0/-1", "above_valence_band_eV": null, "below_conduction_band_eV": null}]}, "structure": {"cell": {"a": 7.704, "b": 6.544, "c": 6.316}, "sites": [["Cu", "4b", 0.2495, 0.1698, 0], ["Hg", "2a", 0, 0.3448, 0.4947], ["Ge", "2a", 0, 0.6776, 0.0033], ["S", "2a", 0, 0.3432, 0.091], ["S", "2a", 0, 0.7088, 0.6479], ["S", "4b", 0.2297, 0.8446, 0.1382]], "relaxed_in": "r²SCAN", "starting_structure": "a calculated one from the Materials Project"}, "ground_state": {"method": "r²SCAN", "program": "our DFT code", "energy_above_hull_meV_per_atom": 1, "magnetic_order": "none"}, "notes_on_the_results": {"notes": ["VASP then ran HSE06 on two of the defect's structures and on the perfect cell, with the atoms held. Those are the states that were stable in r²SCAN or might become so, with any other spin that lay lowest in PBEsol but that neither of the two could hold, and the hybrid hasn't tested any other charge. The valence-band top is the perfect cell's highest level, moved by r²SCAN's step from its k-point to the true top, and the gap of 1.2 eV is HSE06's by our DFT code. These values leave out spin–orbit coupling, which narrows the ground state's gap by 0.02 eV.", "A carrier is widely spread in the hybrid. In so small a cell its exchange with itself and the size correction then make its level too deep, so that isn't settled. In our tests such acceptors came out 0.15 to 0.35 eV deeper than measured.", "As the Fermi level rises through the gap, the defect's charge goes from 0 to −1. (0/−1) isn't settled, and came out 0.20 eV above the valence-band top and 0.98 eV below the conduction-band bottom. No positive state was found to be stable in the gap.", "Counting from the valence-band top, the study from r²SCAN's energies, in the same gap, has (0/−1) shallow, about 0.051 eV from the valence-band top by a hydrogen-like model.", "At a charge of −1, it has 4 S at 2.33 to 2.37 Å, where Hg had 4 S at 2.55 to 2.59 Å. At a charge of 0, with one unpaired electron, it has 4 S at 2.32 to 2.37 Å, where Hg had 4 S at 2.55 to 2.59 Å.", "At a charge of 0 a carrier has a wide orbital, which in so small a cell gains up to 0.10 eV too much by exchange with itself, so it may be bound that much less.", "Another form of this crystal is 2 meV per atom lower, so this one may be unstable to a distortion that this supercell can't hold."]}, "run_times": {"this_property": ["Our DFT code, r²SCAN single point (16 atoms, 36 k-points): 14 s on 4 vCPUs (AMD EPYC).", "Our DFT code, HSE06 single point with band energies (16 atoms, 54 k-points, bands at 1 k-point): 3.7 min on 16 vCPUs (AMD EPYC).", "Our DFT code, r²SCAN single point with band energies (16 atoms, 64 k-points, bands at 4 k-points): 24 s on 4 vCPUs (AMD EPYC).", "Our DFT code, r²SCAN DFPT permittivity and Born charges with their ground state (16 atoms, 36 k-points): 5.1 min on 16 vCPUs (AMD EPYC).", "Our DFT code, r²SCAN DFPT Γ-point phonons with their ground state (16 atoms, 36 k-points): 39 min on 16 vCPUs (AMD EPYC).", "pydefect, finite-size charge corrections, 16 runs: 1 to 3 s each on 4 vCPUs, summing to 40 s.", "Its runs, timed or not, include those on the perfect crystal, and the semilocal search for the defect's structures."]}}